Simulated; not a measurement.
{"material": "KTaO₃/SrSn₀.₇₅Ti₀.₂₅O₃ on KTaO₃(001)", "family": "junctions of perovskite oxides", "design": {"substrate": "KTaO3", "face": "001", "first": "KTaO3", "second": "SrSn0.75Ti0.25O3"}, "junction": "KTaO₃/SrSn₀.₇₅Ti₀.₂₅O₃ on KTaO₃(001)", "structure": "perovskite", "substrate": "KTaO₃", "face": "(001)", "method": {"program": "dft", "version": "0.2.0 for most permittivities and relaxations of superlattices", "settings": "PAW at 520 eV. Each layer is relaxed in r²SCAN as a strained bulk crystal. Its band edges are those of a dielectric-dependent hybrid, which is PBE0 with its share of exact exchange set once to the inverse of the layer's electronic permittivity in r²SCAN. r²SCAN adds the shifts from a finer k-mesh and from spin–orbit coupling. The potentials at the atoms of an r²SCAN superlattice line up the two layers, whose middles are held while the interfaces relax, and the barriers are the mean of its two interfaces'."}, "check_against_measurements": {"summary": "The barrier for holes was compared with five measured junctions (Schafranek et al., 2011; Treske et al., 2015; Baniecki et al., 2017; Kim et al., 2019; Hoffmann et al., 2026), which are too few for a verdict. Two of the five are photoemission values that their authors think 0.3 and 0.4 eV too small, and two more junctions were left out since laboratories disagree. Its mean error was 0.58 eV in a value, more than the measured values' mean size of 0.34 eV, and 0.43 eV in a change between two junctions, which beats predicting no change (0.73 eV) only through one of the five. Two barriers calculated as 1.1 eV were measured as 0.16 and 0.30 eV, and one calculated as −0.54 eV as 0.15 eV. HSE06, which hadn't been chosen beforehand, did better on the same five, with 0.37 eV in a value and 0.16 eV in a change. The barrier for electrons did worse than predicting no change, with a mean error of 1.2 eV on six junctions, whose values were derived from valence offsets and gaps, or from tunnelling fits that their authors call underestimates (Kim et al., 2017 and 2019; Cho et al., 2021). Alloys and the gaps are unchecked.", "properties": {"barrier for holes": {"bar": "missed, with too few cases, an error in a change of 0.43 eV, against a bar of 0.35 and 0.73 for predicting no change, and an error in a value of 0.58 eV, against a bar of 0.17", "least_change_taken_as_resolved": "0.75 eV"}}, "failed": {"barrier for electrons": "an error in a change of 0.83 eV, against a bar of 0.13 and 0.27 for predicting no change"}}, "warnings": "An alloy is one small ordered cell, the interfaces are undoped, and the atoms don't vibrate. Whether a layer could be grown, or would relax its strain, separate or take another structure, is untested. Each bulk layer keeps a centre of inversion, so a ferroelectric is calculated unpolarised. The superlattice's free planes can polarise. In five junctions with a titanate, barring their moves in the plane changed the r²SCAN line-up by up to 0.05 eV. Relaxed in the DFT code's r²SCAN, eleven alloys' lattice constants lay from 0.1% below to 0.8% above the interpolated ones, so an alloy's strains can be out by that much. Two B cations in equal amounts are in rock-salt order, whose gap may be far from a random alloy's. The layers share an AO plane at one interface and a BO₂ plane at the other, and the barriers are the mean of the two. Those planes leave no charge even where the cations' valences differ, so any electron gas is left out.", "definitions": "The barrier for electrons is the second layer's conduction edge less the first's, and that for holes is the first's valence edge less the second's. Of the four methods, the last is the result, and the only one that the check against measurements speaks of. The substrate only sets the lattice in the plane. Strain is positive under tension, against a lattice that in an alloy is interpolated linearly between calculated ones.", "barriers_from_the_first_layer_into_the_second_eV": {"r²SCAN": {"electrons": 1.14, "holes": -0.117}, "HSE06": {"electrons": 1.087, "holes": -0.033}, "dielectric-dependent hybrid": {"electrons": 1.157, "holes": 0.16}, "that hybrid with spin–orbit coupling": {"electrons": 1.306, "holes": 0.161}}, "calculated_alignment": "straddling (type I)", "layers": [{"material": "KTaO₃", "is_an_ordered_model_of_an_alloy": false, "strains_along_the_cell_vectors_in_the_plane_percent": [0.0, 0.0], "principal_strains_in_the_plane_percent": [0.0, 0.0], "strain_along_the_growth_percent": -0.0, "mean_bonds_A": {"Ta–O": 1.995}, "mean_B_O_B_angles_degrees": {"in the plane": 180.0, "across the plane": 180.0}, "electronic_permittivity_r2scan": 4.91, "share_of_exact_exchange": 0.204, "orbitals_of_the_edges_r2scan": {"valence": {"O 2p": 1.0}, "conduction": {"Ta 5d": 1.0}}, "gap_eV": {"r²SCAN": 2.626, "HSE06": 3.579, "dielectric-dependent hybrid": 3.922, "that hybrid with spin–orbit coupling": 3.775}, "structure_before_relaxing_A": {"symbols": ["O", "O", "O", "O", "O", "O", "O", "O", "O", "O", "O", "O", "Ta", "Ta", "Ta", "Ta", "K", "K", "K", "K"], "cell": [[5.643, 0.0, 0.0], [0.0, 5.643, 0.0], [0.0, 0.0, 7.98]], "positions": [[1.269675, 1.551825, -0.19951], [4.091175, 1.269675, 0.19951], [1.551825, 4.373325, -0.19951], [4.373325, 4.091175, 0.19951], [0.282136, 0.0, 1.995], [2.539364, 2.8215, 1.995], [1.269675, 1.551825, 4.18951], [4.091175, 1.269675, 3.79049], [1.551825, 4.373325, 4.18951], [4.373325, 4.091175, 3.79049], [-0.282136, 0.0, 5.985], [3.103636, 2.8215, 5.985], [0.0, 0.0, 0.0], [2.8215, 2.8215, 0.0], [0.0, 0.0, 3.99], [2.8215, 2.8215, 3.99], [2.8215, 0.0, 1.995], [0.0, 2.8215, 1.995], [2.8215, 0.0, 5.985], [0.0, 2.8215, 5.985]]}, "structure_after_relaxing_A": {"symbols": ["O", "O", "O", "O", "O", "O", "O", "O", "O", "O", "O", "O", "Ta", "Ta", "Ta", "Ta", "K", "K", "K", "K"], "cell": [[5.643, 0.0, 0.0], [0.0, 5.643, 0.0], [0.0, 0.0, 7.979833]], "positions": [[1.410542, 1.410984, 7.979311], [4.232042, 1.410516, 0.000522], [1.410958, 4.232484, 7.979311], [4.232458, 4.232016, 0.000522], [0.000791, -5.2e-05, 1.994958], [2.820709, 2.821448, 1.994958], [1.410542, 1.410984, 3.990439], [4.232042, 1.410516, 3.989395], [1.410958, 4.232484, 3.990439], [4.232458, 4.232016, 3.989395], [5.642209, 5.2e-05, 5.984875], [2.822291, 2.821552, 5.984875], [0.0, -0.0, 0.0], [2.8215, 2.8215, 0.0], [0.0, -0.0, 3.989917], [2.8215, 2.8215, 3.989917], [2.821659, -0.000217, 1.994958], [-0.000159, 2.821283, 1.994958], [2.821341, 0.000217, 5.984875], [0.000159, 2.821717, 5.984875]]}}, {"material": "SrSn₀.₇₅Ti₀.₂₅O₃", "is_an_ordered_model_of_an_alloy": true, "strains_along_the_cell_vectors_in_the_plane_percent": [-0.53, -0.53], "principal_strains_in_the_plane_percent": [-0.53, -0.53], "strain_along_the_growth_percent": 0.49, "mean_bonds_A": {"Sn–O": 2.049, "Ti–O": 1.97}, "mean_B_O_B_angles_degrees": {"in the plane": 161.3, "across the plane": 162.9}, "electronic_permittivity_r2scan": 4.23, "share_of_exact_exchange": 0.236, "orbitals_of_the_edges_r2scan": {"valence": {"O 2p": 0.994}, "conduction": {"O 2s": 0.16, "O 2p": 0.173, "Sn 5s": 0.308, "Ti 4s": 0.012, "Ti 3d": 0.27, "Sr 4s": 0.006, "Sr 5s": 0.069}}, "gap_eV": {"r²SCAN": 3.649, "HSE06": 4.633, "dielectric-dependent hybrid": 5.24, "that hybrid with spin–orbit coupling": 5.242}, "structure_before_relaxing_A": {"symbols": ["O", "O", "O", "O", "O", "O", "O", "O", "O", "O", "O", "O", "Sn", "Sn", "Sn", "Ti", "Sr", "Sr", "Sr", "Sr"], "cell": [[5.643, 0.0, 0.0], [0.0, 5.643, 0.0], [0.0, 0.0, 8.048565]], "positions": [[1.269675, 1.551825, -0.20121], [4.091175, 1.269675, 0.20121], [1.551825, 4.373325, -0.20121], [4.373325, 4.091175, 0.20121], [0.282156, 0.0, 2.012141], [2.539344, 2.8215, 2.012141], [1.269675, 1.551825, 4.225492], [4.091175, 1.269675, 3.823072], [1.551825, 4.373325, 4.225492], [4.373325, 4.091175, 3.823072], [-0.282156, 0.0, 6.036423], [3.103656, 2.8215, 6.036423], [0.0, 0.0, 0.0], [2.8215, 2.8215, 0.0], [0.0, 0.0, 4.024282], [2.8215, 2.8215, 4.024282], [2.8215, 0.0, 2.012141], [0.0, 2.8215, 2.012141], [2.8215, 0.0, 6.036423], [0.0, 2.8215, 6.036423]]}, "structure_after_relaxing_A": {"symbols": ["O", "O", "O", "O", "O", "O", "O", "O", "O", "O", "O", "O", "Sn", "Sn", "Sn", "Ti", "Sr", "Sr", "Sr", "Sr"], "cell": [[5.643, 0.0, 0.0], [0.0, 5.643, 0.0], [0.007191, -0.037294, 8.062664]], "positions": [[1.169962, 1.622091, 7.824918], [3.98341, 1.163181, 0.225372], [1.666782, 4.442525, 7.837291], [4.480229, 3.983615, 0.237745], [0.319315, 0.040487, 2.02248], [2.542212, 2.844384, 2.071487], [1.367096, 1.503655, 4.243338], [4.123696, 1.344465, 3.823978], [1.526495, 4.261241, 4.238685], [4.283095, 4.102051, 3.819325], [5.330877, -0.077781, 6.040183], [3.107979, 2.761322, 5.991177], [-0.0, 0.0, 0.0], [2.8215, 2.8215, 0.0], [0.003596, -0.018647, 4.031332], [2.825096, 2.802853, 4.031332], [2.84382, -0.113519, 2.069], [-0.006086, 2.717708, 2.07116], [2.806372, 0.076225, 5.993663], [0.013277, 2.887998, 5.991504]]}}], "superlattice": {"thicknesses_A": {"KTaO₃": 21.9, "SrSn₀.₇₅Ti₀.₂₅O₃": 26.2}, "atoms_held": [1, 3, 6, 8, 11, 14, 17, 20, 23, 26, 29, 31, 34, 36, 39, 42, 45, 48, 51, 53, 56, 59, 63, 66, 70, 73, 76, 79, 82, 85, 89, 92, 95, 98, 102, 105, 108, 111, 115, 118], "structure_before_relaxing_A": {"symbols": ["O", "O", "O", "O", "O", "O", "O", "O", "O", "O", "O", "O", "O", "O", "O", "O", "O", "O", "O", "O", "O", "O", "O", "O", "O", "O", "O", "O", "O", "O", "O", "O", "O", "Ta", "Ta", "Ta", "Ta", "Ta", "Ta", "Ta", "Ta", "Ta", "Ta", "Ta", "K", "K", "K", "K", "K", "K", "K", "K", "K", "K", "K", "O", "O", "O", "O", "O", "O", "O", "O", "O", "O", "O", "O", "O", "O", "O", "O", "O", "O", "O", "O", "O", "O", "O", "O", "O", "O", "O", "O", "O", "O", "O", "O", "O", "O", "O", "O", "O", "O", "O", "Sn", "Sn", "Sn", "Sn", "Sn", "Sn", "Sn", "Sn", "Sn", "Sn", "Ti", "Ti", "Ti", "Sr", "Sr", "Sr", "Sr", "Sr", "Sr", "Sr", "Sr", "Sr", "Sr", "Sr", "Sr", "Sr"], "cell": [[5.643, 0.0, 0.0], [0.0, 5.643, 0.0], [0.023371, -0.121206, 48.148199]], "positions": [[1.433913, 1.289778, 48.147677], [1.410542, 1.410984, 7.979311], [1.410542, 1.410984, 15.959144], [4.232042, 1.410516, 7.980355], [4.232042, 1.410516, 15.960188], [1.434329, 4.111278, 48.147677], [1.410958, 4.232484, 7.979311], [1.410958, 4.232484, 15.959144], [4.232458, 4.232016, 7.980355], [4.232458, 4.232016, 15.960188], [5.643791, -5.2e-05, 1.994958], [5.643791, -5.2e-05, 9.974791], [5.643791, -5.2e-05, 17.954624], [2.820709, 2.821448, 1.994958], [2.820709, 2.821448, 9.974791], [2.820709, 2.821448, 17.954624], [1.410542, 1.410984, 3.990439], [1.410542, 1.410984, 11.970272], [1.410542, 1.410984, 19.950105], [4.232042, 1.410516, 3.989395], [4.232042, 1.410516, 11.969228], [4.232042, 1.410516, 19.949061], [1.410958, 4.232484, 3.990439], [1.410958, 4.232484, 11.970272], [1.410958, 4.232484, 19.950105], [4.232458, 4.232016, 3.989395], [4.232458, 4.232016, 11.969228], [4.232458, 4.232016, 19.949061], [5.642209, 5.2e-05, 5.984875], [5.642209, 5.2e-05, 13.964708], [2.822291, 2.821552, 5.984875], [2.822291, 2.821552, 13.964708], [2.822291, 2.821552, 21.944541], [-0.0, -0.0, -0.0], [5.643, -0.0, 7.979833], [5.643, -0.0, 15.959666], [2.8215, 2.8215, 7.979833], [2.8215, 2.8215, 15.959666], [5.643, -0.0, 3.989917], [5.643, -0.0, 11.96975], [5.643, -0.0, 19.949583], [2.8215, 2.8215, 3.989917], [2.8215, 2.8215, 11.96975], [2.8215, 2.8215, 19.949583], [2.821659, -0.000217, 1.994958], [2.821659, -0.000217, 9.974791], [2.821659, -0.000217, 17.954624], [5.642841, 2.821283, 1.994958], [5.642841, 2.821283, 9.974791], [5.642841, 2.821283, 17.954624], [2.821341, 0.000217, 5.984875], [2.821341, 0.000217, 13.964708], [5.643159, 2.821717, 5.984875], [5.643159, 2.821717, 13.964708], [5.643159, 2.821717, 21.944541], [1.164569, 1.650062, 23.722461], [1.17176, 1.612768, 31.785125], [1.178951, 1.575474, 39.847789], [3.985208, 1.153858, 24.185579], [3.992399, 1.116564, 32.248243], [3.99959, 1.07927, 40.310907], [3.98341, 1.163181, 0.225372], [1.661389, 4.470496, 23.734834], [1.66858, 4.433202, 31.797498], [1.675771, 4.395908, 39.860162], [4.482027, 3.974291, 24.197952], [4.489218, 3.936998, 32.260616], [4.496409, 3.899704, 40.32328], [4.480229, 3.983615, 0.237745], [0.321113, 0.031163, 25.982687], [0.328304, -0.006131, 34.045351], [0.335495, -0.043425, 42.108015], [2.54401, 2.835061, 26.031694], [2.551201, 2.797767, 34.094358], [2.558392, 2.760472, 42.157022], [1.368894, 1.494332, 28.203545], [1.376085, 1.457038, 36.266209], [1.383276, 1.419744, 44.328873], [4.125494, 1.335141, 27.784185], [4.132685, 1.297847, 35.846849], [4.139876, 1.260553, 43.909513], [1.528293, 4.251917, 28.198892], [1.535484, 4.214623, 36.261556], [1.542675, 4.17733, 44.32422], [4.284893, 4.092728, 27.779532], [4.292084, 4.055434, 35.842196], [4.299275, 4.01814, 43.90486], [5.325484, -0.049811, 21.937726], [5.332675, 5.555896, 30.00039], [5.339866, 5.518602, 38.063054], [5.347057, 5.481308, 46.125718], [3.109777, 2.751998, 29.951384], [3.116968, 2.714704, 38.014048], [3.124159, 2.67741, 46.076712], [5.644798, -0.009324, 23.960207], [5.651989, -0.046618, 32.022871], [5.65918, -0.083912, 40.085535], [2.823298, 2.812176, 23.960207], [2.830489, 2.774883, 32.022871], [2.83768, 2.737588, 40.085535], [2.8215, 2.8215, 0.0], [5.648394, -0.027971, 27.991539], [5.655585, -0.065265, 36.054203], [5.662776, -0.102559, 44.116867], [2.826894, 2.79353, 27.991539], [2.834085, 2.756236, 36.054203], [2.841276, 2.718941, 44.116867], [2.845618, 5.520158, 26.029207], [2.852809, 5.482864, 34.091871], [2.86, 5.44557, 42.154535], [5.638712, 2.708384, 26.031367], [5.645903, 2.671091, 34.094031], [5.653094, 2.633796, 42.156695], [2.800979, 0.104195, 21.891206], [2.80817, 0.066901, 29.95387], [2.815361, 0.029607, 38.016534], [2.822552, -0.007687, 46.079198], [0.015075, 2.878675, 29.951711], [0.022266, 2.841381, 38.014375], [0.029457, 2.804087, 46.077039]]}, "structure_after_relaxing_A": {"symbols": ["O", "O", "O", "O", "O", "O", "O", "O", "O", "O", "O", "O", "O", "O", "O", "O", "O", "O", "O", "O", "O", "O", "O", "O", "O", "O", "O", "O", "O", "O", "O", "O", "O", "Ta", "Ta", "Ta", "Ta", "Ta", "Ta", "Ta", "Ta", "Ta", "Ta", "Ta", "K", "K", "K", "K", "K", "K", "K", "K", "K", "K", "K", "O", "O", "O", "O", "O", "O", "O", "O", "O", "O", "O", "O", "O", "O", "O", "O", "O", "O", "O", "O", "O", "O", "O", "O", "O", "O", "O", "O", "O", "O", "O", "O", "O", "O", "O", "O", "O", "O", "O", "Sn", "Sn", "Sn", "Sn", "Sn", "Sn", "Sn", "Sn", "Sn", "Sn", "Ti", "Ti", "Ti", "Sr", "Sr", "Sr", "Sr", "Sr", "Sr", "Sr", "Sr", "Sr", "Sr", "Sr", "Sr", "Sr"], "cell": [[5.643, 0.0, 0.0], [0.0, 5.643, 0.0], [0.023371, -0.121206, 48.148199]], "positions": [[1.41804, 1.260325, 47.92849], [1.410542, 1.410984, 7.979311], [1.40748, 1.412709, 15.94766], [4.232042, 1.410516, 7.980355], [4.231352, 1.412736, 15.963548], [1.396132, 4.140691, 47.926408], [1.410958, 4.232484, 7.979311], [1.408628, 4.234283, 15.947921], [4.232458, 4.232016, 7.980355], [4.230841, 4.233686, 15.964599], [5.705267, 0.00697, 1.977688], [5.643791, -5.2e-05, 9.974791], [5.665637, 0.001408, 17.945865], [2.760163, 2.827962, 2.031254], [2.820709, 2.821448, 9.974791], [2.78911, 2.820818, 17.944709], [1.406896, 1.408911, 4.014613], [1.410542, 1.410984, 11.970272], [1.433808, 1.382725, 20.004395], [4.237205, 1.410566, 3.974512], [4.232042, 1.410516, 11.969228], [4.220034, 1.405117, 19.902796], [1.405064, 4.240196, 4.014794], [1.410958, 4.232484, 11.970272], [1.419019, 4.248369, 19.993847], [4.236217, 4.240979, 3.97435], [4.232458, 4.232016, 11.969228], [4.201125, 4.260528, 19.905372], [5.632956, 0.00253, 5.987916], [5.642209, 5.2e-05, 13.964708], [2.829584, 2.823752, 5.989964], [2.822291, 2.821552, 13.964708], [2.919435, 2.804541, 21.885733], [-0.022438, 0.013168, 0.015683], [5.643, 0.0, 7.979833], [5.647024, 0.003037, 15.950125], [2.8215, 2.8215, 7.979833], [2.821787, 2.824463, 15.954824], [5.645504, 0.010515, 4.007777], [5.643, 0.0, 11.96975], [5.644454, 0.023852, 19.939291], [2.814542, 2.832108, 3.972503], [2.8215, 2.8215, 11.96975], [2.838774, 2.849997, 19.948574], [2.822405, 0.010516, 1.990716], [2.821659, -0.000217, 9.974791], [2.821458, 0.009333, 17.926634], [5.632945, 2.83286, 1.991756], [5.642841, 2.821283, 9.974791], [5.646131, 2.829544, 17.940266], [2.822688, 0.003925, 5.985803], [2.821341, 0.000217, 13.964708], [5.640315, 2.825535, 5.985945], [5.643159, 2.821717, 13.964708], [5.651272, 2.850783, 21.978699], [1.229908, 1.587637, 23.877595], [1.17176, 1.612768, 31.785125], [1.17493, 1.575891, 39.856569], [4.005778, 1.155056, 24.089804], [3.992399, 1.116564, 32.248243], [3.995344, 1.070738, 40.310604], [4.272244, 1.413014, -0.019297], [1.691046, 4.480074, 23.830735], [1.66858, 4.433202, 31.797498], [1.679651, 4.395813, 39.868943], [4.439278, 4.018843, 24.196252], [4.489218, 3.936998, 32.260616], [4.500165, 3.891825, 40.322657], [4.245354, 4.278851, -0.021521], [0.271448, 0.005687, 26.001988], [0.328304, -0.006131, 34.045351], [0.320356, -0.050145, 42.10603], [2.58922, 2.821879, 26.058236], [2.551201, 2.797767, 34.094358], [2.577901, 2.753555, 42.157466], [1.38357, 1.482006, 28.202579], [1.376085, 1.457038, 36.266209], [1.363326, 1.427138, 44.301612], [4.145027, 1.355255, 27.808449], [4.132685, 1.297847, 35.846849], [4.119358, 1.221998, 43.952136], [1.514596, 4.238258, 28.198648], [1.535484, 4.214623, 36.261556], [1.563575, 4.186941, 44.300455], [4.269665, 4.110554, 27.811475], [4.292084, 4.055434, 35.842196], [4.327121, 3.983795, 43.951432], [5.509713, -0.016189, 21.882214], [5.33521, 5.557659, 30.009166], [5.339866, 5.518602, 38.063054], [5.463386, 5.523816, 46.137939], [3.108565, 2.75293, 29.962741], [3.116968, 2.714704, 38.014048], [3.046112, 2.695279, 46.064616], [5.66546, -0.023142, 23.972097], [5.651989, -0.046618, 32.022871], [5.657781, -0.087929, 40.08238], [2.820258, 2.809601, 24.002564], [2.830489, 2.774883, 32.022871], [2.839531, 2.733094, 40.082165], [2.816486, 2.834203, -0.016557], [5.648623, -0.023913, 28.005268], [5.655585, -0.065265, 36.054203], [5.668327, -0.121273, 44.11305], [2.840302, 2.802121, 28.008407], [2.834085, 2.756236, 36.054203], [2.824407, 2.695913, 44.117704], [2.839891, 5.559487, 26.026512], [2.852809, 5.482864, 34.091871], [2.860291, 5.430652, 42.155541], [5.655944, 2.732469, 26.042823], [5.645903, 2.671091, 34.094031], [5.651697, 2.622311, 42.157014], [2.829931, 0.064824, 22.001538], [2.810516, 0.062614, 29.952151], [2.815361, 0.029607, 38.016534], [2.843738, -0.087097, 46.094006], [0.016573, 2.873815, 29.951302], [0.022266, 2.841381, 38.014375], [0.0072, 2.733755, 46.094803]]}}, "run_times": ["r²SCAN relaxation of a strained layer in the DFT code, 4 runs (20 atoms): 20 to 57 s each on 16 vCPUs (AMD EPYC, Intel Xeon).", "r²SCAN bands and permittivity of a strained layer in the DFT code, 2 runs (20 atoms): 50 to 147 s each on 16 vCPUs (AMD EPYC, Intel Xeon).", "r²SCAN, HSE06, dielectric-dependent hybrid and spin–orbit levels of a strained layer in the DFT code, 2 runs (20 atoms): 105 to 157 s each on 16 vCPUs (AMD EPYC).", "r²SCAN relaxation of the superlattice (120 atoms): 243 s on 16 vCPUs (Intel Xeon)."]}